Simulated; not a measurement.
{"film": "amorphous SiO₂ of ordinary density, built by bond switching", "guest": "Sn", "method": "Plane-wave PAW DFT in our DFT code, at Γ, in fixed periodic cells with one added atom of the guest. Many starts were proposed by a learned potential, and r²SCAN found every structure here, with a cutoff of 330 eV, coarse grids and a held total spin. Energies are single points at those structures, with a free spin and the program's search for lower electronic states, in r²SCAN, r²SCAN+rVV10 and PBEsol at 570 eV, and in HSE06 and DD-PBE0 at 510 eV. (The cutoffs are smooth, and the program's warnings quote their upper ends, 10% higher.) Another method may prefer another site, spin or path than r²SCAN's. DD-PBE0 is PBE0 with 1/ε∞ of exact exchange, here 0.47. A full shell with a wide gap was tested for a magnetic state only in r²SCAN. There is no spin–orbit coupling, and no thermal or zero-point term. A cell's highest filled and lowest empty Kohn–Sham levels are given where they lie at the guest, shifted for its images, which can put them outside the gap.", "cells": "The film is modelled by 5 periodic cells, with no surface, which were chosen from 12 for a low energy and a wide gap. Each was built from chosen groups, with no dangling bond, by Wooten, Winer and Weaire's bond switching on our own rough springs, at a chosen 2.2 g/cm³, so its chemistry is assumed, and a deposited film has more defects. The learned potential PET-MAD-S 1.6 then relaxed each, with or without a brief anneal, and kept whichever of 50 or more local disturbances lowered it, and r²SCAN+rVV10 relaxed it to zero stress. This record uses 2 of them.", "check_against_measurements": "We found no measured energy of solution or charge level to check these against. Ten ions' bonds in silica, two silicate glasses and As₂Se₃ were a mean of 3.7% from those in X-ray absorption, and mostly too long, which missed our mark of 3%. The measured ions have compensating charges nearby, which these lack, and six are in a glass of another composition.", "known_errors": "Cells scatter by a median 0.14 eV, and in 10 trials another seed's first search moved the stablest energy by a mean of 0.15 eV (each about 6% of a typical one), and at worst by 0.65 eV. In cells four times as large, 9 energies at charge +1 moved by a mean of 0.02 eV (about 1%), 16 at +2 by 0.10 eV (2%), and 10 at higher charges by 0.25 eV (5%), and at worst by 0.53 eV. About a tenth of charged sites have a potential that is centred away from the guest, and can be further off. VASP's r²SCAN, at the same structures, differed from 21 energies of solution by a mean of 0.04 eV (1.5%). A search twice as hard found a site over 0.1 eV lower for 16 of 81 charges, and ended that much higher for 3. Real films have rarer and deeper sites, and other defects, than a few small cells do, and their density may differ.", "film_alone": {"atoms_in_a_cell": {"Si": 36, "O": 72}, "density_g_per_cm3": 2.27, "r²SCAN_permittivity_at_Γ_as_a_median_of_three_cells": {"static": 3.81, "optical": 2.13}, "gap_at_Γ_eV": {"r²SCAN": 6.45, "r²SCAN+rVV10": 6.32, "PBEsol": 5.72, "HSE06": 7.55, "DD-PBE0": 10.63}}, "definitions": "An energy of solution is that of moving one atom from its own crystal (white (β) Sn, relaxed in each semilocal method on a dense mesh), or from the vacuum, to the lowest site found in a cell. Any electrons go to or from the middle of that method's gap. A real contact sets another Fermi level, and each eV higher adds the charge × 1 eV, so a negative energy needn't mean that the metal dissolves. A charge is the whole cell's, and needn't be the guest's oxidation state. Its images are corrected by Kumagai and Oba's scheme. Charges from 0 to +3 were tried. A learned potential relaxed over 100 starts in a cell, in its voids and its bonds, and at each charge r²SCAN relaxed the lowest few and some others. In cell 1 r²SCAN also started from low sites found there for Tl. In cell 2 r²SCAN also started from low sites found there for Sr. The guest replaces no atom, so a slow reaction with the film could end lower. A charge has values only if r²SCAN leaves no loose electron, hole or spin in the film in at least half of the cells, though the film's own bonds may take up or give a pair of electrons. A level under 0 or over the gap lies in a band. Two of the film's atoms count as bonded up to 0.33 Å over their covalent radii's sum, unless both are Si, Ge, B or P and they share two or more N, O or C neighbours. A bond is listed as broken or made only if their distance also changes by over 0.5 Å, and a metal's contacts with metals, Si or Ge aren't listed.", "stablest_charge_at_mid-gap": {"r²SCAN": "+1", "r²SCAN+rVV10": "+1", "PBEsol": "+1", "HSE06": "+1", "DD-PBE0": "+1"}, "its_mean_energy_of_solution_eV": {"from_its_crystal": {"r²SCAN": 2.1, "r²SCAN+rVV10": 1.93, "PBEsol": 2.29}, "from_the_free_atom": {"r²SCAN": -1.03, "r²SCAN+rVV10": -1.46, "PBEsol": -1.27, "HSE06": -1.07, "DD-PBE0": -1.32}}, "references'_moments_μB": {"the_free_atom": 2.0}, "mean_charge_levels_over_the_valence_edge_eV": {"r²SCAN": {"+2/+1": 2.37, "+1/0": 3.57}, "r²SCAN+rVV10": {"+2/+1": 2.36, "+1/0": 3.56}, "PBEsol": {"+2/+1": 2.32, "+1/0": 3.25}, "HSE06": {"+2/+1": 3.25, "+1/0": 4.45}, "DD-PBE0": {"+2/+1": 5.02, "+1/0": 6.29}}, "methods_agree_on": {"the_stablest_charge": true, "the_sign_from_its_crystal": true, "the_sign_from_the_free_atom": true}, "by_charge": {"0": {"mean_from_its_crystal_eV": {"r²SCAN": 2.45, "r²SCAN+rVV10": 2.33, "PBEsol": 2.68}, "mean_from_the_free_atom_eV": {"r²SCAN": -0.68, "r²SCAN+rVV10": -1.06, "PBEsol": -0.89, "HSE06": -0.39, "DD-PBE0": -0.34}, "r²SCAN_lowest_sites": {"cell 1": {"from_its_crystal_eV": 2.86, "film's_bonds_changed": "none", "neighbours_Å": "none (the nearest is O at 2.93)", "guest's_Bader_charge_e": 0.14, "cell's_moment_μB": 2.0, "guest's_Hirshfeld_moment_μB": 1.56, "highest_filled_level": {"over_the_film's_valence_edge_eV": 4.47, "share_on_the_guest": 0.72}, "lowest_empty_level": {"over_the_film's_valence_edge_eV": 5.45, "share_on_the_guest": 0.65}, "atoms_within_3.6_Å_of_the_guest_xyz": "O 1.81 -1.62 1.64; O -0.35 -1.15 3.20; O 0.86 -2.50 -2.23; O -2.63 2.19 -0.51; O -1.29 1.91 -2.66"}, "cell 2": {"from_its_crystal_eV": 2.04, "film's_bonds_changed": {"broken": {"Si–O": 1}}, "neighbours_Å": "O 2.04, O 2.52, Si 2.65", "guest's_Bader_charge_e": 1.08, "cell's_moment_μB": 0, "highest_filled_level": {"over_the_film's_valence_edge_eV": 3.05, "share_on_the_guest": 0.38}, "lowest_empty_level": {"over_the_film's_valence_edge_eV": 6.31, "share_on_the_guest": 0.43}, "atoms_within_3.6_Å_of_the_guest_xyz": "O -0.34 -0.61 -1.92; O 2.15 1.18 -0.59; Si 1.98 -1.77 -0.11; O -2.52 -1.37 0.50; O -0.56 -2.43 1.81; O -1.54 1.34 2.52; O 0.34 2.82 -1.60; O -0.96 3.10 0.67; Si -1.47 -1.35 -2.74; Si 1.91 2.67 -1.24; Si 3.48 0.58 0.19; O 1.90 -2.56 -1.52; Si -2.14 -2.10 1.90"}}}, "+1": {"mean_from_its_crystal_eV": {"r²SCAN": 2.1, "r²SCAN+rVV10": 1.93, "PBEsol": 2.29}, "mean_from_the_free_atom_eV": {"r²SCAN": -1.03, "r²SCAN+rVV10": -1.46, "PBEsol": -1.27, "HSE06": -1.07, "DD-PBE0": -1.32}, "r²SCAN_lowest_sites": {"cell 1": {"from_its_crystal_eV": 2.13, "charge_correction_in_that_eV": 0.42, "film's_bonds_changed": "none", "neighbours_Å": "O 2.46, O 2.56", "guest's_Bader_charge_e": 0.87, "cell's_moment_μB": 1.0, "guest's_Hirshfeld_moment_μB": 0.81, "highest_filled_level": {"over_the_film's_valence_edge_eV": 2.37, "share_on_the_guest": 0.77}, "lowest_empty_level": {"over_the_film's_valence_edge_eV": 4.11, "share_on_the_guest": 0.63}, "atoms_within_3.6_Å_of_the_guest_xyz": "O 1.27 -1.69 -1.26; O -1.73 0.19 -1.87; O -1.18 -2.32 -1.80; O -0.82 2.68 -1.87; O 2.25 -0.89 2.40; Si 0.31 -2.93 -1.86; Si -2.30 -1.30 -2.37; Si -1.64 1.60 -2.76"}, "cell 2": {"from_its_crystal_eV": 2.07, "charge_correction_in_that_eV": 0.42, "film's_bonds_changed": "none", "neighbours_Å": "O 2.56, O 2.58, O 2.61", "guest's_Bader_charge_e": 0.88, "cell's_moment_μB": 1.0, "guest's_Hirshfeld_moment_μB": 0.76, "highest_filled_level": {"over_the_film's_valence_edge_eV": 2.66, "share_on_the_guest": 0.71}, "lowest_empty_level": {"over_the_film's_valence_edge_eV": 4.32, "share_on_the_guest": 0.62}, "atoms_within_3.6_Å_of_the_guest_xyz": "O -1.43 2.10 0.31; O 0.25 0.97 -2.38; O 1.42 -2.06 -0.74; O -1.93 0.78 2.46; O 0.12 -1.43 -2.93; O 2.27 -1.61 1.78; O -2.93 -0.05 -1.73; O 0.50 3.23 -1.06; Si -2.62 1.77 1.39; Si -0.53 3.46 0.17; Si 2.67 -2.26 0.35; Si 1.40 -2.23 -2.38"}}}, "+2": {"mean_from_its_crystal_eV": {"r²SCAN": 2.95, "r²SCAN+rVV10": 2.73, "PBEsol": 2.83}, "mean_from_the_free_atom_eV": {"r²SCAN": -0.18, "r²SCAN+rVV10": -0.66, "PBEsol": -0.73, "HSE06": -0.54, "DD-PBE0": -1.03}, "r²SCAN_lowest_sites": {"cell 1": {"from_its_crystal_eV": 2.97, "charge_correction_in_that_eV": 1.68, "film's_bonds_changed": "none", "neighbours_Å": "O 2.26, O 2.46, O 2.48", "guest's_Bader_charge_e": 1.59, "cell's_moment_μB": 0, "lowest_empty_level": {"over_the_film's_valence_edge_eV": 2.66, "share_on_the_guest": 0.61}, "atoms_within_3.6_Å_of_the_guest_xyz": "O 1.50 0.45 -1.63; O 1.60 -1.47 1.14; O 0.38 -2.29 -0.88; O 2.00 1.71 0.45; O -0.64 2.73 -1.14; O -2.07 -1.87 -1.45; Si 2.37 1.81 -1.13; Si 1.69 -2.74 0.06; O -1.94 2.42 1.01; Si -0.88 -2.93 -1.78; Si 1.63 -0.20 -3.19"}, "cell 2": {"from_its_crystal_eV": 2.93, "charge_correction_in_that_eV": 1.72, "film's_bonds_changed": "none", "neighbours_Å": "O 2.31, O 2.42, O 2.54, O 2.56", "guest's_Bader_charge_e": 1.58, "cell's_moment_μB": 0, "lowest_empty_level": {"over_the_film's_valence_edge_eV": 2.73, "share_on_the_guest": 0.61}, "atoms_within_3.6_Å_of_the_guest_xyz": "O 0.78 1.20 -1.82; O -2.17 0.19 -1.04; O 0.68 -1.15 -2.16; O -0.81 2.26 0.89; O 2.05 -1.86 -0.12; Si 0.48 0.16 -3.11; O -2.70 -1.39 0.93; Si -3.27 -0.05 0.21; Si 2.02 -2.02 -1.75; Si -2.00 1.98 2.03; O -1.32 0.96 3.07; O -3.13 1.22 1.18; O 1.15 3.36 -0.43; Si -2.33 0.88 -2.58"}}}}, "charges_with_no_value": {"+3": "In r²SCAN a hole lies in the film, or in a new bond between its anions, in most or all of the cells."}, "run_times": ["the guest's starting places, by geometry alone, 2 runs: 11 to 13 s each on 4 vCPUs (AMD EPYC 9755).", "relaxations with a learned potential, and not DFT, 16 runs (109 atoms): 5 to 25 s each on one shared H100.", "relaxations at each charge, in r²SCAN at the searches' cutoff, in our DFT code, 2 runs (109 atoms): 77 to 102 s each on one H100.", "relaxations at each charge, in r²SCAN at the searches' cutoff, in our DFT code, 6 runs (109 atoms): 34 to 170 s each on 4 vCPUs (AMD EPYC 9755).", "single points in r²SCAN, then r²SCAN+rVV10, then PBEsol, with the search for lower states, in our DFT code, 8 runs (108 to 109 atoms): 51 to 643 s each on 8 vCPUs (AMD EPYC, AMD EPYC 9755).", "single points in HSE06, then DD-PBE0, with the search for lower states, in our DFT code, 2 runs (108 atoms): 14 to 21 s each on one H200.", "relaxations of the film with the guest taken out, in r²SCAN at the searches' cutoff, in our DFT code, 2 runs (108 atoms): 176 to 214 s each on 4 vCPUs (AMD EPYC 9755).", "single points in HSE06, then DD-PBE0, with the search for lower states, in our DFT code, 6 runs (109 atoms): 18 to 53 s each on one H100.", "the free atom in r²SCAN, in our DFT code (1 atoms): 185 s on 8 vCPUs (AMD EPYC).", "the free atom in r²SCAN+rVV10, in our DFT code (1 atoms): 380 s on 8 vCPUs (AMD EPYC).", "the free atom in PBEsol, in our DFT code (1 atoms): 100 s on 8 vCPUs (AMD EPYC).", "the free atom in HSE06, in our DFT code (1 atoms): 107 s on 8 vCPUs (AMD EPYC).", "the free atom in DD-PBE0, in our DFT code (1 atoms): 103 s on 8 vCPUs (AMD EPYC).", "the guest's own crystal, relaxed in r²SCAN, in our DFT code (4 atoms): 27 s on 8 vCPUs (AMD EPYC).", "the guest's own crystal, relaxed in r²SCAN+rVV10, in our DFT code (4 atoms): 42 s on 8 vCPUs (AMD EPYC).", "the guest's own crystal, relaxed in PBEsol, in our DFT code (4 atoms): 17 s on 8 vCPUs (AMD EPYC)."]}